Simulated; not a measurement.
{"formula": "ScCoGa2", "space_group": "Pnma", "property": "optical response and colour of a metal", "method": {"name": "r²SCAN", "program": "dft", "known_error": "In our tests on 21 metals, its reflectance near 633 nm missed the measured one by 4 percentage points in the median, but by 19 to 28 in copper, TiN and AuAl₂, and in an earlier test by 38 in VN."}, "notes": ["The spectrum is that of independent particles, without local fields or spin–orbit coupling. The free electrons' damping isn't calculated, but taken as 0.1 eV. The transitions between bands are smeared by 0.1 eV, and their lifetimes, which would smooth peaks and dips, are left out.", "A reflectance is a flat surface's at normal incidence, and the colour is that of its mirror reflection in daylight. They and ε are means over polarisations. The film is free-standing and has that mean ε, and the sunlight is AM1.5G. The sphere is far smaller than the wavelength, and a value for a range is a mean over photon energy.", "The lowest plasmon is taken as the first energy at which ε₁ rises through zero with an ε₂ under 2, or under 5 if that zero is sharp. The strongest peak of energy loss can lie far higher. Over 8 eV ε₁ often grazes zero, so the plasmon can be many eV wide, and another zero could have counted. Its energy hasn't been tested against measurement.", "The remaining notes are on the crystal's structure and ground state.", "r²SCAN puts the magnetic metals Cr, Fe and Co too low in energy beside many of their compounds, so one that has been made can seem unstable, most of all where that element is among its competing phases."], "caution": "The crystal's structure or ground state is in some doubt; see the notes after the results.", "structure": {"cell": {"a": 7.205, "b": 6.59, "c": 5.169}, "sites": [["Sc", "4c", 0.0384, 0.25, 0.1086], ["Co", "4c", 0.3876, 0.25, 0.8662], ["Ga", "8d", 0.1745, 0.0515, 0.6092]], "relaxed_in": "r²SCAN", "starting_structure": "a calculated one from the Alexandria database"}, "values": {"unscreened_plasma_energy_of_free_electrons_eV": 3.36, "least_unscreened_plasma_energy_over_polarisations_eV": 1.76, "polarisation_of_plasmon_and_onset": "along c", "lowest_plasmon_eV": 14.88, "interband_onset_eV": null, "reflectance_percent": {"450 nm": 48, "550 nm": 54, "633 nm": 53, "650 nm": 53}, "permittivity_at_633_nm": {"ε1": 3.7, "ε2": 22}, "interband_ε2": {"0.5 eV": 39, "0.75 eV": 33, "1 eV": 27, "1.25 eV": 29, "1.5 eV": 25, "2 eV": 23, "3 eV": 12, "5 eV": 11}, "colour_CIELAB": {"L*": 78, "a*": -2, "b*": 5, "C*": 6}, "sunlight_absorbed_by_an_opaque_piece_percent": 45, "daylight_through_a_10_nm_film_percent": 22, "width_of_hyperbolic_range_eV": 0.0, "absorption_of_a_small_sphere_in_water_um2_per_um3": {"400 to 700 nm": 15, "700 to 1350 nm": 5.2}, "mean_interband_ε2_from_800_to_2500_nm": 30}, "ground_state": {"method": "r²SCAN", "program": "dft", "energy_above_hull_meV_per_atom": 43, "magnetic_order": "none"}, "notes_on_the_results": {"notes": ["The free electrons' plasma energy is 3.36 eV (3.6 along a, 1.8 along b and 4.3 along c). The plasmon is given for light polarised along c, where the crystal conducts best. That polarisation's ε₁ first rises through zero at 1.08 eV, but with an ε₂ of 18 that is too damped to count as a plasmon. The lowest zero that is sharp, or has little loss, is the plasmon at 14.88 eV.", "For light polarised along c, the ε₂ of the transitions between bands is already over 1 at 0.3 eV, the lowest energy that is looked at, so no onset is given. A clear window, in which it stays under 1 just above the plasmon, is looked for only where the plasmon lies under 5 eV.", "At 633 nm, depending on the polarisation, it reflects 49% along a, 59% along b and 52% along c, a contrast of 9 points by the unrounded values.", "The absorption of a small sphere of it in water has no strong, clear peak between 0.5 and 5 eV, but rises to 47 μm² per μm³ by 5 eV. The sphere's plasmon needs ε₁ near −3.5 and a small ε₂.", "From 0.3 eV, the lowest energy that is looked at, to 1.91 eV, ε₁ is negative for one polarisation and positive for another, and that is the widest of several such stretches. But to count as hyperbolic it has to be larger in size than ε₂ in both, and no such range is 0.05 eV wide. Within that stretch it comes nearest at 0.48 eV, where ε is −46 + 59i along a, 30 + 39i along b and −56 + 49i along c.", "The remaining notes are on the crystal's structure and ground state.", "Another structure of this formula, one built by analogy with a form of ScNiGa₂, in space group Cmcm, lies 18 meV per atom below the crystal."]}, "run_times": {"this_property": ["r²SCAN single point with independent-particle optics (16 atoms, 240 k-points, 120-point k-mesh for the optics, 227 bands, k·p interpolation between the k-points): 4.8 min on 4 vCPUs (Intel Xeon)."]}}